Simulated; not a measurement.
{"formula": "SrPt2Ge", "space_group": "Pnma", "property": "orbital make-up of the electronic states", "method": {"name": "r²SCAN, with Löwdin's projections of the states", "program": "our DFT code", "known_error": "In our tests on 61 crystals, our DFT code and VASP agreed within 0.05 eV on a centre and 1 point on a share nine times in ten, but another choice of orbitals often changes a share by 10 to 60% of itself, and typically moves a centre by 0.1 eV, or by 0.3 for an early metal's d and 0.7 for a metal's p."}, "notes": ["Our DFT code projects the states on free atoms' orbitals, made orthogonal by Löwdin's method, and our own script averages over energy, so counts and shares are approximate.", "A shell's centre is the mean energy of the middle 80% of its filled states, over all its element's atoms, and its marks are the means around their 10% and 90% points. Its count includes its share of the bonds, so a formally empty shell has one too.", "Energies are from the Fermi level, and states are counted down to −12 eV, or −17 for Ge 4s and Ge 4p. A shell may have gaps between its marks, so its centre is a mean and needn't be a level. Weight in a distant band can pull a mark far out, and the centre too.", "Densities of states are of both spins, and are converged to about 5%, except beside narrow peaks and in dips. Those at the Fermi level are averaged over about 0.1 eV, so beside a steep edge they take in its tail.", "The rest of the states lies in shells that aren't named, such as most elements' outer s, or in no orbital, as between the atoms. Most metals' empty p shells aren't projected on, so their neighbours' counts and shares take in part of that weight.", "The empty d shell of Sr is projected on for the shares, and not for the counts.", "The d shell of Sr is wide enough to take in part of the neighbours' states, so its weight at the Fermi level can be too high.", "These states are calculated without spin–orbit coupling, which would split Pt 5d."], "structure": {"cell": {"a": 7.714, "b": 6.969, "c": 5.92}, "sites": [["Sr", "4c", 0.0205, 0.25, 0.134], ["Pt", "8d", 0.1642, 0.0557, 0.5938], ["Ge", "4c", 0.3652, 0.25, 0.8633]], "relaxed_in": "r²SCAN", "starting_structure": "a calculated one from the Alexandria database"}, "values": {"filled_shells": {"Pt 5d": {"electrons_per_atom": 9.2, "centre_eV": -3.02, "lower_mark_eV": -4.9, "upper_mark_eV": -1.5}, "Ge 4s": {"electrons_per_atom": 1.5, "centre_eV": -9.23, "lower_mark_eV": -10.4, "upper_mark_eV": -3.1}, "Ge 4p": {"electrons_per_atom": 3.1, "centre_eV": -3.64, "lower_mark_eV": -6.1, "upper_mark_eV": -0.6}}, "states_at_the_fermi_level_per_eV_per_atom": 0.36, "mean_states_per_eV_per_atom_in_ranges_from_the_fermi_level": {"−1.5 to 0 eV": 0.53, "−0.3 to 0 eV": 0.37, "0 to 0.3 eV": 0.31, "0 to 1.5 eV": 0.31}, "shares_at_the_fermi_level_percent": {"Pt 5d": 34, "Ge 4p": 30, "Sr 4d": 17, "Ge 4s": 2, "the rest": 16}, "states_at_the_fermi_level_per_eV_per_atom_of_its_element": {"Sr 4d": 0.24, "Pt 5d": 0.24, "Ge 4s": 0.035, "Ge 4p": 0.43}}, "ground_state": {"method": "r²SCAN", "program": "our DFT code", "energy_above_hull_meV_per_atom": 69, "magnetic_order": "none"}, "notes_on_the_results": {"notes": ["Within 1.5 eV of the Fermi level the density of states, per eV and atom and averaged over about 0.1 eV, is highest (1.48) at the lower end of that range. Within 1.5 eV of the Fermi level it is lowest (0.21) at +0.40 eV."]}, "run_times": {"this_property": ["Our DFT code, r²SCAN single point with density of states, 2 runs (16 atoms, 150 k-points, 990-point k-mesh for the density of states): 81 to 91 s each on 16 vCPUs (Intel Xeon).", "Of these, the runs added for the analysis of the shells (methods run: r²SCAN) used 24 vCPU-minutes.", "Of these, the runs added for the analysis of the Fermi level (methods run: r²SCAN) used 22 vCPU-minutes.", "A calculation may also rest on runs that weren't added for it."]}}